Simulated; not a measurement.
{"formula": "Mg2InSbO6", "space_group": "R3", "property": "lattice thermal conductivity", "of": {"temperature_K": 600}, "method": {"name": "the phonons' Boltzmann equation with three-phonon, four-phonon and isotope scattering, and wave-like tunnelling between branches, on forces from r²SCAN", "program": "The DFT code, phono3py 4.13 and FourPhonon 1.3, with our own scripts for the force constants", "known_error": "In our test of r²SCAN near 300 K on 44 crystals that are bonded in three dimensions, it lay typically 13% above single crystals' measured values and 50% above polycrystals', and one in ten was off by a factor of 2."}, "notes": ["The crystal is taken as perfectly ordered, and any mixing of its elements on one kind of site, as in a solid solution, would usually lower the conductivity, and greatly if their masses differ widely.", "The conductivity is a mean over directions, for the perfect lattice as it is at 0 K, whether or not that survives to this temperature.", "The force constants were fitted to the forces in 142 randomly displaced supercells, with Born charges found by perturbation theory with r²SCAN.", "The strongest bonds set the cubic forces' share, which says little of a loosely held atom.", "The carriers' medians are weighted by the heat that each mode carries, and that of the free path needn't be the product of the other two. These medians follow whichever modes still carry the heat, so more scattering can raise them.", "Branches are counted from the lowest at each wavevector.", "The phonons' mesh has 1,089 wavevectors, and a listed mode's share of the heat is that of all its equivalent wavevectors together. The modes nearest Γ also stand for the longer waves that the mesh misses, so their shares, and those of the lowest frequencies, depend on the mesh.", "Tunnelling between branches is in the conductivity, and is left out of the shares of the heat and of the medians.", "Wavevectors q are in the reciprocal axes of the conventional cell.", "The values leave out spin–orbit coupling.", "The remaining notes are on the crystal's structure and ground state.", "The gap in r²SCAN is typically 20 to 30% too narrow, by our tests."], "structure": {"cell": {"a": 5.248, "c": 14.098}, "sites": [["Mg", "3a", 0, 0, 0], ["Mg", "3a", 0, 0, 0.4945], ["In", "3a", 0, 0, 0.2109], ["Sb", "3a", 0, 0, 0.7011], ["O", "9b", 0.0105, 0.7154, 0.6064], ["O", "9b", 0.0281, 0.345, 0.7673]], "relaxed_in": "r²SCAN", "starting_structure": "a calculated one, made by putting other elements into a structure from the Materials Project or the Crystallography Open Database and relaxing it with the learned potential PET-OMat"}, "values": {"conductivity_W_per_m_K": 5.3, "conductivity_by_axis_W_per_m_K": {"a": 5.1, "b": 5.1, "c": 5.5}, "isotopically_pure_conductivity_W_per_m_K": 5.3, "conductivity_in_100_nm_grains_W_per_m_K": 3.7, "conductivity_by_axis_within_one_100_nm_grain_W_per_m_K": {"a": 3.7, "b": 3.7, "c": 3.8}, "frequency_below_which_heat_is_carried_in_100_nm_grains_cm-1": {"50%": 90, "90%": 188}, "percent_of_heat_by_the_lowest_three_branches_in_100_nm_grains": 85, "lattice_thermal_diffusivity_mm2_per_s": 1.5, "isochoric_heat_capacity_MJ_per_m3_K": 3.41, "heat_carriers": {"median_free_path_nm": 32, "median_speed_km_per_s": 3.7, "median_lifetime_ps": 7.4, "percent_of_heat_capacity_that_carries_half_the_heat": 0.52}, "frequency_below_which_heat_is_carried_cm-1": {"50%": 72, "90%": 144}, "percent_of_heat_by_frequency_cm-1": {"0 to 50": 28, "50 to 100": 43, "100 to 150": 19, "150 to 200": 3, "200 to 250": 0, "250 to 300": 1, "over 300": 5}, "percent_of_heat_by_branch": {"1": 27, "2": 33, "3": 31, "4": 2, "5": 1, "6": 1, "7 to 30": 6}, "modes_that_carry_the_most_heat": [{"branch": 3, "at": "q = (1/11, 0, 0)", "equivalent_wavevectors": 6, "frequency_cm-1": 48, "speed_km_per_s": 7.0, "lifetime_ps": 23, "percent_of_heat": 7.8}, {"branch": 3, "at": "q = (0, 0, 1/3)", "equivalent_wavevectors": 2, "frequency_cm-1": 54, "speed_km_per_s": 6.6, "lifetime_ps": 31, "percent_of_heat": 4.3}, {"branch": 2, "at": "q = (1/11, 0, 1/3)", "equivalent_wavevectors": 6, "frequency_cm-1": 41, "speed_km_per_s": 3.9, "lifetime_ps": 38, "percent_of_heat": 4.1}, {"branch": 1, "at": "q = (0, 1/11, 1/3)", "equivalent_wavevectors": 6, "frequency_cm-1": 40, "speed_km_per_s": 3.8, "lifetime_ps": 33, "percent_of_heat": 3.4}, {"branch": 1, "at": "q = (1/11, 0, 0)", "equivalent_wavevectors": 6, "frequency_cm-1": 25, "speed_km_per_s": 3.8, "lifetime_ps": 32, "percent_of_heat": 3.1}, {"branch": 2, "at": "q = (1/11, 0, 0)", "equivalent_wavevectors": 6, "frequency_cm-1": 27, "speed_km_per_s": 4.0, "lifetime_ps": 25, "percent_of_heat": 2.8}, {"branch": 3, "at": "q = (1/11, 0, 1/3)", "equivalent_wavevectors": 6, "frequency_cm-1": 71, "speed_km_per_s": 6.5, "lifetime_ps": 9.0, "percent_of_heat": 2.7}, {"branch": 3, "at": "q = (0, 1/11, 1/3)", "equivalent_wavevectors": 6, "frequency_cm-1": 70, "speed_km_per_s": 6.5, "lifetime_ps": 7.4, "percent_of_heat": 2.2}], "heat_capacity_weighted_anharmonic_linewidth_percent_of_frequency": 2.7, "cubic_forces_at_classical_thermal_displacements_percent_of_harmonic": 20, "four_phonon_percent_of_heat_carrying_phonons_scattering": 7, "tunnelling_percent_of_conductivity": 9}, "ground_state": {"method": "r²SCAN", "program": "dft", "energy_above_hull_meV_per_atom": 0, "magnetic_order": "none"}, "notes_on_the_results": {"notes": ["The conductivity would be 7% higher without four-phonon scattering, and unchanged in the relaxation-time approximation.", "Our own correction for the longest sound waves, which phono3py's mesh samples poorly, gives 14% of the conductivity.", "The grains' walls are taken to scatter every phonon. The conductivity in grains includes 0.47 W/(m K) of tunnelling, which was calculated again with the walls' scattering added to the modes' widths. The values by axis within one grain include tunnelling.", "Tunnelling isn't calculated again for the mean values without four-phonon scattering and with one isotope of each element, but is held at 0.47 W/(m K).", "By the fitted force constants, the lowest optical mode at Γ is 170 cm⁻¹, moving the atoms mostly along c, with 57% of its kinetic energy on In, 18% on Sb, 13% on Mg and 12% on O; and the lowest mode of the waves that double the cell, at q = (0, 1/2, 1), is 112 cm⁻¹, with 61% of its kinetic energy on In, 20% on Sb and 12% on O. A mode can be low because its atoms are heavy, so these shares needn't show which atom is held most loosely.", "A separate calculation of its harmonic spectrum, by frozen waves, found no imaginary mode at its own wavevectors."]}, "run_times": {"this_property": ["Drawing of randomly displaced supercells: 2 s on 4 vCPUs (AMD EPYC).", "r²SCAN single point, 144 runs: from 9 s (30 atoms, 9 k-points) to 27 s (50 atoms, 2×2×2 k-mesh) on 4 vCPUs (AMD EPYC), summing to 42 min.", "r²SCAN single point, 2 runs (50 atoms, 12 k-points): 11 to 16 s each on 16 vCPUs (AMD EPYC).", "r²SCAN DFPT permittivity and Born charges with their ground state (10 atoms, 98 k-points, further k-points of its own for the field's response): 9 s on 16 vCPUs (AMD EPYC).", "phono3py and FourPhonon, phonon Boltzmann transport with three-phonon scattering and randomly sampled four-phonon processes, after a fit of force constants to given forces (10 atoms, 1,089 three-phonon q-points): 11 min on 16 vCPUs (AMD EPYC).", "Together these used 5.8 vCPU-hours."]}}